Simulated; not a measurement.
{"formula": "Tl2VBr4", "space_group": "Pbam", "property": "orbital make-up of the electronic states", "method": {"name": "r²SCAN+U+rVV10 (U = 1 eV on V), with Löwdin's projections of the states", "program": "our DFT code", "known_error": "In our tests on eleven compounds of Cr to Ni, VASP's U, which acts on other orbitals than our DFT code's, gave the d states 1 to 9 points more of the valence edge, in one made the lowest empty state another band's, and moved the d states' centre up by up to 0.4 eV and the anion's p down by up to 0.6 in the five where those were compared, while another choice of orbitals often changes a share by 10 to 60% of itself."}, "notes": ["Our DFT code projects the states on free atoms' orbitals, made orthogonal by Löwdin's method, and our own script averages over energy, so counts and shares are approximate.", "A shell's centre is the mean energy of the middle 80% of its filled states, over all its element's atoms, and its marks are the means around their 10% and 90% points. Its count includes its share of the bonds, so a formally empty shell has one too.", "Energies are from the valence-band top, and states are counted down to −17 eV. A shell may have gaps between its marks, so its centre is a mean and needn't be a level. Weight in a distant band can pull a mark far out, and the centre too.", "The U lowers the filled states of the shell that it acts on and raises the empty ones, so these figures depend on its size.", "The shares of the highest filled and the lowest empty state are means over any states that are degenerate with them. Those within 0.3 eV can differ, since a flatter band nearby can outweigh that state.", "The rest of the states lies in shells that aren't named, such as most elements' outer s, or in no orbital, as between the atoms. Most metals' empty p shells aren't projected on, so their neighbours' counts and shares take in part of that weight.", "These states are calculated without spin–orbit coupling, which would split Br 4p and Tl 6p.", "The remaining notes are on the crystal's structure and ground state.", "In our tests on five chlorides and bromides, the gap in r²SCAN with a U was up to 1.5 eV too narrow.", "With spin–orbit coupling a gap in r²SCAN+U+rVV10 is usually too narrow, so it needn't be nearer the real one than the gap without.", "r²SCAN+U+rVV10 can choose the wrong magnetic order, or give one to a crystal that really has none."], "caution": "The crystal's structure or ground state is in some doubt; see the notes after the results.", "structure": {"cell": {"a": 8.65, "b": 12.163, "c": 4.02}, "sites": [["Tl", "4g", 0.0732, 0.3352, 0], ["V", "2b", 0, 0, 0.5], ["Br", "4g", 0.1823, 0.0699, 0], ["Br", "4h", 0.1391, 0.808, 0.5]], "relaxed_in": "r²SCAN+U+rVV10 (U = 1 eV on V)", "starting_structure": "a calculated one from the Alexandria database"}, "values": {"filled_shells": {"Tl 6s": {"electrons_per_atom": 1.9, "centre_eV": -4.78, "lower_mark_eV": -6.2, "upper_mark_eV": -1.8}, "Tl 6p": {"electrons_per_atom": 0.9, "centre_eV": null, "lower_mark_eV": null, "upper_mark_eV": -2.0}, "V 3d": {"electrons_per_atom": 3.6, "centre_eV": -1.04, "lower_mark_eV": -3.6, "upper_mark_eV": -0.2}, "Br 4p": {"electrons_per_atom": 5.4, "centre_eV": -3.1, "lower_mark_eV": -4.8, "upper_mark_eV": -1.9}}, "shares_within_0.3_eV_of_the_valence_band_top_percent": {"V 3d": 76, "Br 4p": 17, "Tl 6p": 3, "Tl 6s": 3}, "shares_within_0.3_eV_of_the_conduction_band_bottom_percent": {"Tl 6p": 79, "Br 4p": 5, "V 3d": 5, "Tl 6s": 1, "the rest": 10}, "shares_of_the_highest_filled_state_percent": {"V 3d": 69, "Br 4p": 22, "Tl 6p": 5, "Tl 6s": 3, "the rest": 1}, "shares_of_the_lowest_empty_state_percent": {"Tl 6p": 79, "V 3d": 8, "Br 4p": 3, "the rest": 10}, "other_spins_edge_below_the_valence_band_top_eV": 1.2, "other_spins_edge_above_the_conduction_band_bottom_eV": 0.08, "top_and_bottom_have_opposite_spins": false}, "ground_state": {"method": "r²SCAN+U+rVV10", "program": "our DFT code", "energy_above_hull_meV_per_atom": 28, "magnetic_order": "ferromagnetic", "kind_of_order_is_decided_in_this_method": false}, "notes_on_the_results": {"notes": ["Part of Tl 6p lies far down, among the s bands, which pull its lower mark down to −15.4 eV, and can pull its centre too, which comes out at −5.43 eV, so neither is given as a value.", "The remaining notes are on the crystal's structure and ground state.", "The magnetic order is undecided, since the lowest states are too close to rank with confidence.", "The gap depends on the order: in r²SCAN+U+rVV10 and on the same k-points, another state, with opposed spins and no net moment, has a gap that is 0.14 eV wider."]}, "run_times": {"this_property": ["Our DFT code, r²SCAN+U+rVV10 single point with density of states (14 atoms, 54 k-points, 490-point k-mesh for the density of states, spin-polarised): 2.3 min on 16 vCPUs (Intel Xeon)."]}}